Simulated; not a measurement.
{"reaction": "GaMe(OMe)2 → GaMe(OMe) + OMe", "what": "Loss of OMe from dimethoxo(methyl)gallium as a radical, in the gas", "ligands": {"Me": "methyl", "OMe": "methoxo"}, "about": "Each species is calculated as one uncharged molecule in vacuum, in its lowest form found, whatever its form in a real solid, liquid or vapour. Molecules are chosen to fill series, and some have never been made.", "series": ["Loss of OMe from MMe(OMe)2 as a radical, in the gas", "Loss of X from GaMeX2 as a radical, in the gas", "Loss of OMe from Ga(OMe)ₙMe₃₋ₙ as a radical, in the gas"], "method": {"program": "The DFT code, in Gaussian basis sets, with all electrons and scalar relativity (X2C).", "structures": "Shapes, conformers and spins were searched with the learned potential OrbMol-v2. The lowest few of each spin were then relaxed in PBE0-D3(BJ), which also gave the harmonic vibrations. That used x2c-TZVPPall on C and H, and the energies' basis on other atoms.", "energies": "Single points on those structures, each with a search for lower electronic states, in x2c-TZVPPall (quadruple zeta from K on) with added diffuse functions, and with no counterpoise correction. Open shells are unrestricted, and so is a singlet where that lowers it. Each species has the spin that is lowest in ωB97M-V, which is the main method. ωB97M(2) is a double hybrid.", "CCSD(T)": "On restricted Hartree–Fock orbitals, in x2c-TZVPPall, plus MP2's change on going to x2c-QZVPPall with added diffuse functions. Hf to Hg instead have cc-pwCVTZ-PP and cc-pwCVQZ-PP, with core potentials. The valence is correlated, with any shells just under it, and the rest is frozen. It isn't extrapolated to a complete basis.", "thermal_terms": "An ideal gas at 1 bar, of rigid rotors with PBE0-D3(BJ)'s unscaled harmonic vibrations. The entropy of modes under about 100 cm⁻¹ is damped by Grimme's formula. Only one conformer counts, so entropies and free energies of floppy molecules are rough. All the methods share these terms, and the spin–orbit shift.", "charges_and_bond_orders": "Intrinsic charges and spin populations come from the DFT code's own form of intrinsic atomic orbitals, and bond orders are Wiberg–Mayer indices in similar orbitals.", "spin_orbit_coupling": "Only degenerate radicals' first-order lowering is counted, from their PBE0 orbitals, or for a free atom from the DFT code's built-in PBE atom."}, "check_against_measurements": "This reaction counts as unchecked, as the check had too few cases like it. On 36 measured main-group bond enthalpies (nearly all to H, halogens or alkyls, and none of them to Ga or In), ωB97M-V is off by a mean of 10 kJ/mol (3.1%), and passes the marks that were set beforehand.", "check_of_the_search": "Of 139 random reactions that were searched again, with 2.5 times the effort and other random starts, 0 of 263 species and 2 of 32 saddles came out over 4 kJ/mol lower. The largest fall in a barrier was 41 kJ/mol (13%). The reaction enthalpies moved by a mean of 0.1 kJ/mol (0.04%). That leaves out 1 whose repeat hadn't ended.", "products_less_reactants": {"enthalpy_at_298_K_kJ_per_mol": {"ωB97M-V": 370.3, "PBE0-D3(BJ)": 354.0, "r²SCAN-D4": 349.7, "ωB97M(2)": 381.7, "CCSD(T)": 388.8}, "agreement": "The 5 values agree on its sign. They span 39 kJ/mol, or 11% of ωB97M-V's.", "its_parts_kJ_per_mol": {"ωB97M-V electronic energy": 386.5, "spin–orbit shift": -0.8, "PBE0-D3(BJ) zero-point energy": -17.5, "heating to 298 K": 2.1}, "PBE0-D3(BJ)_entropy_at_298_K_J_per_mol_K": 169, "ωB97M-V_Gibbs_energy_at_1_bar_kJ_per_mol": {"298 K": 320, "500 K": 284, "700 K": 248}, "D3(BJ)_dispersion's_part_of_PBE0's_value_kJ_per_mol": 6.1}, "the_broken_bond_in_PBE0-D3(BJ)": {"ligand": "OMe", "distances_Å": {"Ga–O": 1.781}, "bond_order": 0.81, "relaxed_force_constant_N_per_m": 356, "ligand's_intrinsic_charge_e": -0.45, "ligand's_Bader_charge_e": -0.66, "electronic_energy_to_part_the_unrelaxed_fragments_kJ_per_mol": 381, "their_relaxation_afterwards_kJ_per_mol": {"the rest": -7, "the ligand": -5}}, "ceilings_on_the_rate": {"method": "A rough ceiling, as no path was searched: the equilibrium constant, times the rate at which the two products would rejoin if every collision of hard spheres 5 Å across did so, and at most kT/h. A barrier to rejoining, a change of spin or the need to line up makes the real rate lower, perhaps by powers of ten. It's the forward rate alone, in the high-pressure limit, so a small molecule at a reactor's pressure can be far slower, and a surface far faster. The rates aren't checked against measurements, and an error of 10 kJ/mol changes one 8-fold at 300 °C. The methods share their entropies, whose error can be tenfold too, and isn't in the spread.", "200 °C": {"log10_of_the_rate_per_s": {"ωB97M-V": -22.0, "PBE0-D3(BJ)": -20.2, "r²SCAN-D4": -19.7, "ωB97M(2)": -23.2, "CCSD(T)": -24.0}, "spread_across_methods_in_powers_of_ten": 4.3, "in_ωB97M-V": {"set_by": "the products' parting", "ΔH_kJ_per_mol": 369, "log10_of_the_prefactor_of_exp(−ΔH/RT)_per_s": 18.8}}, "300 °C": {"log10_of_the_rate_per_s": {"ωB97M-V": -14.8, "PBE0-D3(BJ)": -13.3, "r²SCAN-D4": -12.9, "ωB97M(2)": -15.9, "CCSD(T)": -16.5}, "spread_across_methods_in_powers_of_ten": 3.6, "in_ωB97M-V": {"set_by": "the products' parting", "ΔH_kJ_per_mol": 369, "log10_of_the_prefactor_of_exp(−ΔH/RT)_per_s": 18.8}}, "400 °C": {"log10_of_the_rate_per_s": {"ωB97M-V": -9.8, "PBE0-D3(BJ)": -8.5, "r²SCAN-D4": -8.2, "ωB97M(2)": -10.7, "CCSD(T)": -11.2}, "spread_across_methods_in_powers_of_ten": 3.0, "in_ωB97M-V": {"set_by": "the products' parting", "ΔH_kJ_per_mol": 368, "log10_of_the_prefactor_of_exp(−ΔH/RT)_per_s": 18.8}}}, "species": [{"species": "GaMe(OMe)2", "name": "dimethoxo(methyl)gallium", "formula": "C3H9GaO2", "spin": "singlet", "starts_relaxed": {"by the learned potential": 32, "by DFT, until clearly higher": 2}, "in_PBE0-D3(BJ)": {"bonds_to_the_centre": [{"ligand": "Me", "count": 1, "distances_Å": {"Ga–C": 1.933}, "bond_order": 0.9, "relaxed_force_constant_N_per_m": 251, "ligand's_intrinsic_charge_e": -0.26}, {"ligand": "OMe", "count": 1, "distances_Å": {"Ga–O": 1.781}, "bond_order": 0.81, "relaxed_force_constant_N_per_m": 356, "ligand's_intrinsic_charge_e": -0.45}, {"ligand": "OMe", "count": 1, "distances_Å": {"Ga–O": 1.768}, "bond_order": 0.86, "relaxed_force_constant_N_per_m": 384, "ligand's_intrinsic_charge_e": -0.43}], "angles_degrees": {"C–Ga–O": [123, 126], "O–Ga–O": [112]}, "centre's_charge_e": {"intrinsic": 1.14, "Bader": 1.65}, "dipole_moment_D": 1.94, "highest_filled_level_eV": -7.47, "orbital_gap_eV": 6.92, "zero_point_energy_kJ_per_mol": 313.4, "entropy_at_298_K_J_per_mol_K": 418, "strongest_harmonic_infrared_bands_[cm⁻¹,km/mol]": [[627, 95], [1120, 296], [1134, 119], [2986, 92], [3010, 95]], "atoms_Å": "Ga 0.000 0.000 0.000; C 1.363 -0.099 1.366; H 2.335 -0.312 0.919; H 1.435 0.850 1.898; H 1.117 -0.888 2.076; C 0.973 2.121 -1.545; O -0.027 1.157 -1.354; H 0.535 3.125 -1.533; H 1.760 2.093 -0.779; H 1.454 1.977 -2.518; C -2.392 -1.006 -1.034; O -1.399 -1.081 -0.038; H -2.453 -1.962 -1.565; H -3.365 -0.814 -0.571; H -2.200 -0.218 -1.769"}}, {"species": "GaMe(OMe)", "name": "methoxo(methyl)gallium", "formula": "C2H6GaO", "spin": "doublet", "⟨S²⟩_in_ωB97M-V": 0.754, "starts_relaxed": {"by the learned potential": 24, "by DFT, until clearly higher": 1}, "in_PBE0-D3(BJ)": {"bonds_to_the_centre": [{"ligand": "Me", "count": 1, "distances_Å": {"Ga–C": 1.99}, "bond_order": 0.92, "relaxed_force_constant_N_per_m": 179, "ligand's_intrinsic_charge_e": -0.24}, {"ligand": "OMe", "count": 1, "distances_Å": {"Ga–O": 1.794}, "bond_order": 0.92, "relaxed_force_constant_N_per_m": 325, "ligand's_intrinsic_charge_e": -0.43}], "angles_degrees": {"C–Ga–O": [112]}, "centre's_charge_e": {"intrinsic": 0.67, "Bader": 0.97}, "centre's_intrinsic_spin_population": 0.69, "dipole_moment_D": 0.92, "highest_filled_level_eV": -5.55, "orbital_gap_eV": 3.04, "zero_point_energy_kJ_per_mol": 200.4, "entropy_at_298_K_J_per_mol_K": 354, "strongest_harmonic_infrared_bands_[cm⁻¹,km/mol]": [[574, 76], [1133, 222], [2995, 125], [3056, 47], [3068, 39]], "atoms_Å": "Ga 0.000 0.000 0.000; C 1.817 -0.468 -0.661; H 2.519 0.222 -0.191; H 2.052 -1.496 -0.387; H 1.853 -0.370 -1.746; C -1.053 1.916 1.868; O 0.030 1.339 1.194; H -2.017 1.467 1.596; H -0.926 1.804 2.949; H -1.108 2.987 1.644"}}, {"species": "OMe", "name": "methoxyl radical", "formula": "CH3O", "smiles": "C[O]", "spin": "doublet", "⟨S²⟩_in_ωB97M-V": 0.754}], "run_times": ["search over shapes, conformers and spins, with the learned potential OrbMol-v2, 3 runs (5 to 15 atoms): 16 to 97 s each on 4 vCPUs (AMD EPYC).", "PBE0-D3(BJ) relaxations and vibrations, in the DFT code (15 atoms): 129 s on 8 vCPUs (AMD EPYC).", "single points in four functionals, with PBE0's charges and bond orders, in the DFT code (15 atoms): 57 s on 8 vCPUs (AMD EPYC).", "PBE0-D3(BJ) relaxations and vibrations, in the DFT code, 2 runs (5 to 10 atoms): 26 to 91 s each on 4 vCPUs (AMD EPYC).", "single points in four functionals, with PBE0's charges and bond orders, in the DFT code, 2 runs (5 to 10 atoms): 17 to 58 s each on 4 vCPUs (AMD EPYC).", "CCSD(T) in a triple-zeta basis, and MP2 in a quadruple-zeta one, in the DFT code (15 atoms): 93 s on 16 vCPUs (Intel Xeon).", "CCSD(T) in a triple-zeta basis, and MP2 in a quadruple-zeta one, in the DFT code (10 atoms): 147 s on 8 vCPUs (AMD EPYC).", "CCSD(T) in a triple-zeta basis, and MP2 in a quadruple-zeta one, in the DFT code (5 atoms): 16 s on 4 vCPUs (AMD EPYC).", "PBE0-D3(BJ) single points of the two unrelaxed fragments, in the DFT code (10 atoms): 10 s on 4 vCPUs (AMD EPYC)."]}